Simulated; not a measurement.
{"formula": "Ba2Ir2Zn3Ga", "space_group": "Cm", "property": "orbital make-up of the electronic states", "method": {"name": "r²SCAN, with Löwdin's projections of the states", "program": "our DFT code", "known_error": "In our tests on 61 crystals, our DFT code and VASP agreed within 0.05 eV on a centre and 1 point on a share nine times in ten, but another choice of orbitals often changes a share by 10 to 60% of itself, and typically moves a centre by 0.1 eV, or by 0.3 for an early metal's d and 0.7 for a metal's p."}, "notes": ["Our DFT code projects the states on free atoms' orbitals, made orthogonal by Löwdin's method, and our own script averages over energy, so counts and shares are approximate.", "A shell's centre is the mean energy of the middle 80% of its filled states, over all its element's atoms, and its marks are the means around their 10% and 90% points. Its count includes its share of the bonds, so a formally empty shell has one too.", "In our tests against measurement (in arXiv:1505.05245 and arXiv:2007.11150), r²SCAN put the d states of Zn and Cd 1.6 to 3.2 eV too high.", "Energies are from the Fermi level, and states are counted down to −12 eV, or −17 for Ba 5p, Zn 3d, Ga 4s and Ga 4p. A shell may have gaps between its marks, so its centre is a mean and needn't be a level. Weight in a distant band can pull a mark far out, and the centre too.", "Densities of states are of both spins, and are converged to about 5%, except beside narrow peaks and in dips. Those at the Fermi level are averaged over about 0.1 eV, so beside a steep edge they take in its tail.", "The rest of the states lies in shells that aren't named, such as most elements' outer s, or in no orbital, as between the atoms. Most metals' empty p shells aren't projected on, so their neighbours' counts and shares take in part of that weight.", "The empty d shell of Ba is projected on for the shares, and not for the counts.", "The d shell of Ba is wide enough to take in part of the neighbours' states, so its weight at the Fermi level can be too high.", "These states are calculated without spin–orbit coupling, which would split Ba 5p and Ir 5d."], "values": {"filled_shells": {"Ba 5p": {"electrons_per_atom": 6.0, "centre_eV": -13.76, "lower_mark_eV": -14.1, "upper_mark_eV": -13.4}, "Ir 5d": {"electrons_per_atom": 8.6, "centre_eV": -2.25, "lower_mark_eV": -4.3, "upper_mark_eV": -1.1}, "Zn 3d": {"electrons_per_atom": 10.0, "centre_eV": -7.25, "lower_mark_eV": -7.6, "upper_mark_eV": -6.8}, "Ga 4s": {"electrons_per_atom": 1.5, "centre_eV": -6.54, "lower_mark_eV": -8.5, "upper_mark_eV": -2.3}, "Ga 4p": {"electrons_per_atom": 2.6, "centre_eV": -2.93, "lower_mark_eV": -7.1, "upper_mark_eV": -0.3}}, "states_at_the_fermi_level_per_eV_per_atom": 0.58, "mean_states_per_eV_per_atom_in_ranges_from_the_fermi_level": {"−1.5 to 0 eV": 0.47, "−0.3 to 0 eV": 0.64, "0 to 0.3 eV": 0.49, "0 to 1.5 eV": 0.55}, "shares_at_the_fermi_level_percent": {"Ba 5d": 27, "Ir 5d": 26, "Ga 4p": 14, "Ga 4s": 1, "Zn 3d": 1, "the rest": 30}, "states_at_the_fermi_level_per_eV_per_atom_of_its_element": {"Ba 5d": 0.63, "Ir 5d": 0.61, "Zn 3d": 0.016, "Ga 4s": 0.066, "Ga 4p": 0.64}}, "structure": {"cell": {"a": 11.728, "b": 4.219, "c": 7.432, "beta": 90.18}, "sites": [["Ba", "2a", 0, 0, 0], ["Ba", "2a", 0.1002, 0, 0.5045], ["Ir", "2a", 0.2636, 0, 0.9961], ["Ir", "2a", 0.833, 0, 0.5079], ["Zn", "2a", 0.3592, 0, 0.3149], ["Zn", "2a", 0.3679, 0, 0.6889], ["Zn", "2a", 0.7434, 0, 0.1929], ["Ga", "2a", 0.7323, 0, 0.8137]], "relaxed_in": "r²SCAN", "starting_structure": "a calculated one from the Open Quantum Materials Database"}, "ground_state": {"method": "r²SCAN", "program": "our DFT code", "energy_above_hull_meV_per_atom": 62, "magnetic_order": "none"}, "repeats": [{"of": "the analysis of the shells", "report": ["Our own script projected VASP's r²SCAN states of our DFT code's structure on free atoms' orbitals, made orthogonal by Löwdin's method, so counts and shares are approximate.", "Filled states per atom, of the shells that this analysis covers, with their centre, and in brackets their mean energies around the 10% and the 90% mark: Ba 5p, 6.0 electrons at −13.76 eV (−14.10 to −13.38); Ir 5d, 8.6 electrons at −2.25 eV (−4.29 to −1.08); Zn 3d, 10.0 electrons at −7.26 eV (−7.62 to −6.86); Ga 4s, 1.5 electrons at −6.52 eV (−8.51 to −2.24); Ga 4p, 2.6 electrons at −2.92 eV (−7.05 to −0.32).", "Energies are from the Fermi level, and states are counted down to −12 eV, or −17 for Ba 5p, Zn 3d, Ga 4s and Ga 4p. A shell may have gaps between its marks, and a little weight in a distant band can pull either one far out."]}, {"of": "the analysis of the Fermi level", "report": ["Our own script projected VASP's r²SCAN states of our DFT code's structure on free atoms' orbitals, made orthogonal by Löwdin's method, so counts and shares are approximate.", "States at the Fermi level, per eV and per atom of each element: Ba 5d 0.644, Ir 5d 0.626, Zn 3d 0.015, Ga 4s 0.068 and Ga 4p 0.654. So the states there are 27% Ba 5d, 26% Ir 5d, 1% Zn 3d, 1% Ga 4s, 14% Ga 4p and 30% in other orbitals. The d shell of Ba is wide enough to take in part of its neighbours' states, so its share can be too high.", "All the states, of both spins, per eV and atom: 0.592 at the Fermi level. Below it they average 0.643 over 0.3 eV and 0.471 over 1.5 eV, and above it 0.486 and 0.546.", "Within 1.5 eV of the Fermi level, and averaged over about 0.1 eV, that density is highest (0.76) at the lower end of that range. It is lowest (0.34) at −1.15 eV."]}], "notes_on_the_results": {"notes": ["Within 1.5 eV of the Fermi level the density of states, per eV and atom and averaged over about 0.1 eV, is highest (0.74) at +1.30 eV. Within 1.5 eV of the Fermi level it is lowest (0.33) at −1.20 eV."]}, "run_times": {"this_property": ["Our DFT code, r²SCAN single point with density of states, 2 runs (8 atoms, 405 k-points, 2,601-point k-mesh for the density of states): 2.6 to 3.6 min each on 16 vCPUs (Intel Xeon).", "Of these, the runs added for the analysis of the shells (methods run: r²SCAN) used 42 vCPU-minutes.", "Of these, the runs added for the analysis of the Fermi level (methods run: r²SCAN) used 57 vCPU-minutes.", "A calculation may also rest on runs that weren't added for it."]}}